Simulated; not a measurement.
{"formula": "NaMgP", "space_group": "P4/nmm", "property": "band gap under pressure", "method": {"name": "r²SCAN, from cells of slightly less and more volume with the shape and atoms relaxed, at 0 K", "program": "dft", "known_error": "In our tests of r²SCAN on nine mostly stiff crystals without moments, the gap's dE/d ln V was on average 1.0 eV from the measured one and its dE/dP 7 meV per GPa, though a soft crystal's error per GPa can be many times that."}, "notes": ["The remaining notes are on the crystal's structure and ground state.", "The gap in r²SCAN is typically 20 to 30% too narrow, by our tests."], "caution": "Some of these results are doubtful; see the notes after them.", "structure": {"origin_choice": 2, "cell": {"a": 4.302, "c": 6.897}, "sites": [["Na", "2c", 0.25, 0.25, 0.3705], ["Mg", "2a", 0.75, 0.25, 0], ["P", "2c", 0.25, 0.25, 0.7898]], "relaxed_in": "r²SCAN", "starting_structure": "a calculated one, made by putting other elements into a structure from the Materials Project or the Crystallography Open Database and relaxing it with the learned potential PET-OMat"}, "values": {"gap_slope_with_pressure_meV_per_GPa": null, "gap_slope_with_log_volume_eV": null, "least_direct_gap_slope_with_log_volume_eV": -5.06, "hydrostatic_bulk_modulus_GPa": 40.6}, "ground_state": {"method": "r²SCAN", "program": "dft", "energy_above_hull_meV_per_atom": 5, "band_gap_eV": 2.3, "magnetic_order": "none"}, "notes_on_the_results": {"notes": ["With 2% less and more volume (steps of 0.02 in ln V), and the shape and atoms relaxed, the pressure changes by +0.85 and −0.78 GPa, which is a bulk modulus of 40.6 GPa. Each 1% of volume changes a by 0.34% and c by 0.32%.", "The r²SCAN gap changes by +58 meV when squeezed and by −100 meV when stretched. Those make no single slope, as the bottom of the conduction bands moves to another k-point when squeezed. The squeezed side alone gives a dE/d ln V of −2.88 eV and the stretched side −5.02, and neither counts as a result.", "The least direct gap changes by +102 meV when squeezed and by −100 meV when stretched, so its dE/d ln V is −5.06 eV and its dE/dP is 124.6 meV per GPa.", "The remaining notes are on the crystal's structure and ground state.", "The crystal lies 5 meV per atom above another structure of this formula, one from our own calculations in space group P4/nmm too but with its atoms arranged differently."]}, "run_times": {"this_property": ["r²SCAN relaxation in a fixed cell, 5 runs (6 atoms, 294 k-points): from 10 s to 12 s (both of those: 2 steps) on 4 vCPUs (Intel Xeon), summing to 52 s.", "r²SCAN single point with band energies, 3 runs (6 atoms): from 7 s (72 k-points, bands at 43 k-points) to 7 s (64 k-points, bands at 42 k-points) on 4 vCPUs (Intel Xeon), summing to 21 s.", "Together these used 4.9 vCPU-minutes."]}}